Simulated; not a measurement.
{"formula": "Ca3Rh3Zn8", "space_group": "Immm", "property": "Bader charges", "method": {"name": "r²SCAN, with Bader's analysis of the density", "program": "our DFT code", "known_error": "In our tests on over 100 crystals, our DFT code's and VASP's mean charges of an element differed by 0.01 e in the median, and by about 0.3 e at most, in perchlorates, where our DFT code's match a calculation with all the electrons."}, "notes": ["Sites are numbered by element in the order of the structure's list, and are given only where an element's atoms differ by 0.05 e or more.", "A Bader charge is not an oxidation state: in a salt it's usually smaller, and in an alloy it also counts how the atoms share the space.", "Our own script averages the atoms' charges, and gives any maximum of the density on a bond between two like atoms of a non-metal or metalloid to those atoms.", "Electrons between the atoms, as in an electride, count as an atom's unless the density has a maximum there."], "values": {"mean_charges_e": {"Ca": 1.38, "Rh": -0.89, "Zn": -0.18}, "charges_of_unlike_sites_e": {"Rh1": -0.79, "Rh2": -0.93, "Zn1": -0.1, "Zn2": -0.27}, "mean_basin_volumes_Å3": {"Ca": 13.6, "Rh": 21.0, "Zn": 18.4}}, "structure": {"cell": {"a": 4.25, "b": 9.541, "c": 12.359}, "sites": [["Ca", "2a", 0, 0, 0], ["Ca", "4i", 0, 0, 0.3294], ["Rh", "2d", 0.5, 0, 0.5], ["Rh", "4h", 0, 0.2198, 0.5], ["Zn", "8l", 0, 0.2778, 0.1167], ["Zn", "8l", 0, 0.3584, 0.3273]], "relaxed_in": "r²SCAN", "starting_structure": "a calculated one from the Alexandria database"}, "ground_state": {"method": "r²SCAN", "program": "our DFT code", "energy_above_hull_meV_per_atom": 70, "magnetic_order": "none"}, "run_times": {"this_property": ["Our DFT code, r²SCAN single point with Bader charges (14 atoms, 400 k-points): 19 s on 16 vCPUs (AMD EPYC)."]}}